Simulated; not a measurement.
{"material": "amorphous SiO₂/largely crystalline HfO₂ with an oxide layer of 75% Ca and 25% Sn", "family": "dipole layers between amorphous silica and largely crystalline hafnia", "design": {"dopant": "Sn", "codopant": "Ca", "share": 75}, "added_cations_1e14_per_cm2": {"Ca": 5.44, "Sn": 1.81}, "method": "Learned potentials made this structure. NEP89 quenched the two films, and PET-MAD relaxed them, and then, with every mass set to 25 u, melted the middle of the stack at 5000 K, held it at 3200 K for 4.5 ps, cooled it to 1400 K in 9 ps and then to 100 K, and relaxed it. r²SCAN at 500 eV (PAW, Γ point, dipole correction) then relaxed it for up to 12 steps, towards 0.12 eV/Å. Atoms tagged 0 stayed where the potentials put them, and those tagged 2 moved as one body. The undoped stacks' and crystalline oxides' values were calculated beforehand in the DFT code, with the same PAW files. A threshold shift is the vacuum step of a blank, which is the same stack with a layer of HfO₂, less this stack's.", "check_against_measurements": "This method missed its check: for six elements, differences between mean shifts were 0.32 V off, where 0.25 was allowed and predicting no change gives 0.44. That supports a large change's direction, and not its size. The other quantities are unchecked. No measured shift was compared for Ca. No measured shift was compared for Sn.", "limits": "There is no silicon channel, gate metal or fixed charge, and the layer was put at the interface by hand. The potentials have no explicit long-range electrostatics. PET-MAD's energies favour large dipoles more than r²SCAN's do, so it probably exaggerates differences between layers. The slab's free faces can set its gap. The melt's height is fixed by an assumed volume for each oxide, which the added thickness mostly repeats.", "note": "This is one small glass. Its step scatters from glass to glass by 0.6 to 1.2 V, depending on the layer, so only the mean of many is a prediction. A state's shares are as the DFT code divides it among the atoms, and another division would give other shares.", "zero_of_the_shifts": "The blank only adds HfO₂ to HfO₂, which should shift nothing, yet its vacuum step lies 0.26 ± 0.05 V from that of the stack with no layer, for an unknown cause. So the zero of these shifts is unsure by about that much, and those from the blank were mostly more negative than the measured ones.", "threshold_shift_of_all_cells_V": {"mean": -0.666, "standard_error": 0.08, "cells": 123, "mean_from_the_stack_with_no_layer": -0.394}, "r2SCAN": {"vacuum_step_hafnia_less_silica_eV": 0.306, "slab_gap_eV": 3.488, "highest_filled_state_shares": {"O": 0.96, "Si": 0.0, "Hf": 0.04, "Ca": 0.0, "Sn": 0.0}, "lowest_empty_state_shares": {"O": 0.6, "Si": 0.04, "Hf": 0.06, "Ca": 0.04, "Sn": 0.25}, "threshold_shift_V": -1.89, "largest_force_left_eV_per_angstrom": 0.078, "dopants": {"Ca": {"effective_coordination_number": 4.94, "oxygen_bond_angstrom": 2.349, "share_of_its_oxygens_on_Si": 0.36, "share_of_its_oxygens_on_Hf": 0.68}, "Sn": {"effective_coordination_number": 4.46, "oxygen_bond_angstrom": 2.009, "share_of_its_oxygens_on_Si": 0.22, "share_of_its_oxygens_on_Hf": 0.67}}, "Si_O_Si_bridges": 45, "oxygens_on_one_Si": 6, "O_O_bonds": 0}, "structure_from_the_learned_potentials": {"cell_angstrom": [10.5, 10.5, 29.0], "elements": "O O Si O O O O Si O O O Si O O O Si O Si Si O O O O O O O Si O Si Si O O O Si O O Si O Si O Si O O O O Si O O Si O Si O O O O Si O O Si O O Si Si O O Si Si O Si Si O O O Hf O Hf O Hf Hf Hf Hf Hf O O O O O Hf O O O O O O O Hf O Hf O Hf O Hf O O Hf O Hf O Hf O O O Hf O O O O Hf O O O O O Hf O Hf Hf O O O Hf O Hf O O O O Hf O Hf O O O O O O Ca Sn Ca O Ca O Sn O Ca O O O O O Ca Ca", "tags": "011101100111100111110100110110010101000001100110000011000111101100001101111222121222221211121211222122211122121111222122121211211211111122222121111111111111111111", "positions_angstrom": [[8.967, 6.445, 8.403], [9.944, 10.336, 12.97], [2.252, 2.952, 11.849], [5.015, 6.673, 10.079], [9.405, 0.626, 8.289], [4.9, 2.214, 17.505], [9.283, 4.928, 10.504], [9.169, 3.607, 6.534], [5.308, 5.463, 5.576], [0.31, 5.274, 15.539], [8.942, 7.895, 12.696], [7.685, 7.092, 12.007], [3.644, 7.958, 11.948], [7.286, 8.563, 8.167], [1.901, 3.538, 7.816], [0.701, 0.378, 12.124], [8.242, 0.481, 10.716], [2.03, 4.364, 9.185], [9.471, 10.5, 9.763], [2.831, 9.524, 9.94], [4.008, 9.13, 7.656], [3.619, 4.706, 9.36], [6.119, 5.39, 8.008], [0.86, 5.498, 9.077], [4.563, 10.396, 11.717], [6.156, 1.96, 10.938], [3.455, 10.267, 8.652], [8.442, 2.918, 11.854], [3.233, 9.43, 11.492], [6.698, 5.622, 6.456], [3.082, 10.198, 5.494], [0.322, 0.433, 10.556], [2.336, 0.606, 7.828], [9.209, 9.128, 13.791], [7.866, 4.524, 6.109], [7.194, 1.099, 13.188], [9.377, 0.523, 6.662], [7.292, 7.122, 6.101], [1.704, 3.716, 6.214], [3.676, 7.601, 5.36], [1.979, 0.696, 6.233], [1.217, 1.875, 12.556], [6.169, 7.612, 12.374], [3.804, 6.419, 7.54], [4.608, 0.813, 9.174], [3.484, 5.18, 13.759], [3.589, 2.21, 11.343], [8.884, 2.026, 6.21], [8.414, 7.812, 9.078], [9.402, 3.874, 8.12], [4.685, 5.792, 8.731], [0.396, 0.261, 6.085], [1.592, 3.542, 10.512], [4.182, 4.397, 14.991], [2.661, 4.949, 5.651], [9.754, 5.168, 9.024], [0.123, 4.007, 5.852], [10.182, 4.567, 12.959], [7.549, 1.599, 11.701], [4.474, 5.562, 12.503], [7.72, 7.338, 10.436], [7.172, 8.71, 6.533], [8.939, 4.447, 11.998], [2.487, 4.03, 13.043], [8.358, 9.813, 6.164], [4.127, 9.036, 6.039], [3.829, 6.07, 5.958], [2.122, 2.226, 5.657], [4.844, 6.897, 11.685], [4.746, 1.259, 10.752], [5.762, 9.239, 5.867], [9.538, 8.89, 9.526], [0.394, 3.648, 20.056], [6.692, 1.13, 17.762], [6.323, 0.854, 15.731], [3.881, 9.14, 22.105], [0.379, 5.258, 23.585], [2.128, 1.303, 23.208], [0.359, 6.22, 17.204], [7.376, 3.896, 22.115], [3.558, 3.599, 16.894], [2.129, 6.555, 23.213], [9.119, 5.306, 21.633], [7.381, 7.704, 23.64], [9.117, 0.055, 21.622], [0.379, 7.701, 23.635], [1.605, 7.91, 16.873], [0.378, 3.892, 22.11], [6.481, 6.695, 19.37], [2.424, 2.952, 18.445], [0.385, 9.374, 19.876], [5.632, 8.025, 21.824], [9.661, 1.702, 15.126], [2.128, 5.305, 21.629], [7.46, 9.103, 19.934], [9.063, 3.11, 18.857], [7.376, 2.451, 23.637], [7.378, 9.142, 22.105], [9.125, 2.779, 21.821], [5.775, 4.932, 19.379], [9.128, 8.025, 21.821], [0.378, 9.141, 22.106], [7.373, 0.009, 23.579], [7.925, 2.7, 17.153], [3.478, 7.619, 15.958], [1.199, 6.63, 19.248], [9.124, 1.305, 23.207], [5.627, 2.779, 21.823], [2.113, 8.43, 18.878], [5.63, 5.308, 21.631], [2.6, 6.439, 14.284], [7.472, 4.053, 19.902], [9.035, 10.327, 19.436], [3.75, 8.888, 20.019], [3.88, 0.006, 23.578], [2.13, 2.776, 21.818], [0.379, 2.449, 23.63], [8.12, 8.267, 16.415], [5.626, 0.056, 21.619], [3.879, 7.7, 23.635], [5.16, 10.382, 18.247], [2.129, 8.026, 21.821], [2.711, 2.01, 15.899], [5.63, 6.555, 23.218], [5.12, 6.875, 15.133], [3.74, 0.522, 16.853], [5.627, 1.302, 23.208], [6.974, 3.824, 14.557], [10.209, 1.391, 18.636], [0.371, 0.008, 23.578], [5.563, 8.508, 19.016], [2.212, 10.364, 17.919], [2.0, 4.714, 19.412], [5.403, 4.809, 17.375], [2.348, 5.232, 17.404], [3.926, 4.407, 19.986], [7.376, 5.259, 23.595], [9.128, 6.556, 23.217], [3.876, 2.448, 23.637], [3.879, 3.892, 22.112], [2.126, 0.053, 21.625], [9.659, 4.918, 18.202], [3.879, 5.258, 23.587], [10.16, 8.592, 14.968], [1.961, 9.877, 12.375], [7.909, 6.427, 15.704], [0.313, 6.555, 13.845], [7.743, 2.094, 15.026], [1.67, 1.334, 19.726], [8.426, 10.24, 17.449], [5.744, 9.889, 14.052], [7.812, 9.328, 14.55], [6.274, 5.337, 15.606], [6.397, 8.36, 17.21], [0.634, 3.291, 14.6], [7.755, 1.43, 19.465], [3.919, 7.672, 17.911], [3.847, 9.536, 15.46], [9.464, 7.663, 17.761], [7.77, 5.538, 12.41], [8.815, 6.622, 19.7], [0.114, 0.231, 16.576]]}, "structure_after_r2SCAN": {"cell_angstrom": [10.5, 10.5, 29.0], "elements": "O O Si O O O O Si O O O Si O O O Si O Si Si O O O O O O O Si O Si Si O O O Si O O Si O Si O Si O O O O Si O O Si O Si O O O O Si O O Si O O Si Si O O Si Si O Si Si O O O Hf O Hf O Hf Hf Hf Hf Hf O O O O O Hf O O O O O O O Hf O Hf O Hf O Hf O O Hf O Hf O Hf O O O Hf O O O O Hf O O O O O Hf O Hf Hf O O O Hf O Hf O O O O Hf O Hf O O O O O O Ca Sn Ca O Ca O Sn O Ca O O O O O Ca Ca", "tags": "011101100111100111110100110110010101000001100110000011000111101100001101111222121222221211121211222122211122121111222122121211211211111122222121111111111111111111", "positions_angstrom": [[8.967, 6.445, 8.403], [9.961, 10.153, 12.889], [2.233, 2.858, 11.816], [5.033, 6.655, 10.071], [9.405, 0.626, 8.289], [5.0, 1.854, 17.557], [9.298, 4.893, 10.498], [9.169, 3.607, 6.534], [5.308, 5.463, 5.576], [0.366, 4.996, 15.477], [9.0, 7.698, 12.67], [7.703, 6.963, 11.993], [3.661, 7.879, 11.94], [7.286, 8.563, 8.167], [1.901, 3.538, 7.816], [0.709, 0.265, 12.09], [8.234, 0.371, 10.674], [2.025, 4.354, 9.192], [9.489, 10.455, 9.743], [2.851, 9.479, 9.923], [4.008, 9.13, 7.656], [3.61, 4.708, 9.348], [6.119, 5.39, 8.008], [0.86, 5.498, 9.077], [4.586, 10.312, 11.688], [6.165, 1.878, 10.984], [3.455, 10.267, 8.652], [8.478, 2.792, 11.744], [3.26, 9.352, 11.476], [6.698, 5.622, 6.456], [3.082, 10.198, 5.494], [0.349, 0.37, 10.52], [2.336, 0.606, 7.828], [9.276, 8.943, 13.754], [7.866, 4.524, 6.109], [7.29, 0.91, 13.163], [9.377, 0.523, 6.662], [7.292, 7.122, 6.101], [1.704, 3.716, 6.214], [3.676, 7.601, 5.36], [1.979, 0.696, 6.233], [1.203, 1.77, 12.512], [6.19, 7.497, 12.376], [3.804, 6.419, 7.54], [4.608, 0.813, 9.174], [3.548, 5.001, 13.73], [3.574, 2.126, 11.319], [8.884, 2.026, 6.21], [8.414, 7.812, 9.078], [9.402, 3.874, 8.12], [4.685, 5.792, 8.731], [0.396, 0.261, 6.085], [1.589, 3.485, 10.484], [4.24, 4.113, 14.891], [2.661, 4.949, 5.651], [9.754, 5.168, 9.024], [0.123, 4.007, 5.852], [10.173, 4.407, 12.926], [7.573, 1.477, 11.696], [4.471, 5.432, 12.428], [7.734, 7.331, 10.438], [7.172, 8.71, 6.533], [8.932, 4.322, 11.965], [2.481, 3.914, 13.008], [8.358, 9.813, 6.164], [4.127, 9.036, 6.039], [3.829, 6.07, 5.958], [2.122, 2.226, 5.657], [4.856, 6.804, 11.69], [4.758, 1.196, 10.765], [5.762, 9.239, 5.867], [9.58, 8.855, 9.466], [0.503, 3.147, 19.981], [6.779, 0.753, 17.756], [6.403, 0.571, 15.711], [3.974, 8.637, 22.029], [0.472, 4.756, 23.509], [2.221, 0.8, 23.132], [0.459, 5.826, 17.19], [7.469, 3.393, 22.039], [3.681, 3.234, 16.812], [2.222, 6.053, 23.137], [9.212, 4.803, 21.558], [7.474, 7.201, 23.564], [9.209, -0.448, 21.546], [0.471, 7.198, 23.56], [1.686, 7.524, 16.822], [0.471, 3.39, 22.034], [6.532, 6.232, 19.304], [2.512, 2.505, 18.339], [0.471, 8.896, 19.794], [5.724, 7.522, 21.748], [9.757, 1.406, 15.092], [2.22, 4.802, 21.554], [7.565, 8.618, 19.846], [9.188, 2.67, 18.85], [7.469, 1.948, 23.562], [7.471, 8.639, 22.029], [9.218, 2.276, 21.746], [5.864, 4.462, 19.308], [9.22, 7.523, 21.745], [0.47, 8.638, 22.031], [7.466, -0.494, 23.504], [8.032, 2.323, 17.141], [3.569, 7.333, 15.908], [1.334, 6.189, 19.188], [9.217, 0.802, 23.132], [5.72, 2.276, 21.748], [2.209, 8.008, 18.831], [5.723, 4.805, 21.556], [2.645, 6.237, 14.263], [7.564, 3.597, 19.825], [9.13, 9.862, 19.371], [3.856, 8.441, 19.949], [3.973, -0.497, 23.502], [2.223, 2.273, 21.743], [0.472, 1.946, 23.555], [8.204, 7.923, 16.348], [5.718, -0.447, 21.544], [3.972, 7.197, 23.56], [5.288, 9.943, 18.159], [2.222, 7.523, 21.745], [2.89, 1.66, 15.801], [5.723, 6.052, 23.142], [5.164, 6.547, 15.005], [3.838, 0.186, 16.858], [5.719, 0.799, 23.132], [7.069, 3.52, 14.511], [10.302, 0.931, 18.576], [0.463, -0.495, 23.502], [5.66, 8.061, 18.949], [2.319, 9.959, 17.881], [2.091, 4.247, 19.338], [5.524, 4.433, 17.274], [2.418, 4.784, 17.324], [4.014, 3.939, 19.888], [7.468, 4.756, 23.52], [9.22, 6.053, 23.141], [3.968, 1.945, 23.562], [3.972, 3.389, 22.036], [2.218, -0.45, 21.549], [9.782, 4.477, 18.165], [3.971, 4.755, 23.511], [10.271, 8.427, 14.902], [1.989, 9.796, 12.353], [7.986, 6.141, 15.483], [0.366, 6.345, 13.848], [7.84, 1.816, 15.057], [1.765, 0.899, 19.672], [8.493, 9.836, 17.384], [5.822, 9.678, 14.026], [7.882, 9.085, 14.522], [6.35, 5.052, 15.514], [6.486, 7.895, 17.134], [0.649, 3.056, 14.552], [7.87, 0.984, 19.438], [4.011, 7.243, 17.841], [3.961, 9.24, 15.436], [9.517, 7.231, 17.687], [7.726, 5.39, 12.341], [8.858, 6.176, 19.642], [0.218, -0.116, 16.509]]}, "run_times": ["melt and quench of 2 cells with the learned potential PET-MAD, 64 runs (162 atoms): 1,901 to 6,134 s each on 4 vCPUs (AMD EPYC, Intel Xeon).", "r²SCAN relaxation, 128 runs (162 atoms): 123 to 1,045 s each on 16 vCPUs (AMD EPYC, Intel Xeon).", "HSE06 single point, 4 runs (162 atoms): 644 to 1,051 s each on 16 vCPUs (Intel Xeon)."]}